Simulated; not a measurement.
{"title": "On bare MgO(100), HfCl₄ converts the oxide: one Mg atom leaves with Cl ligands, and the rest of the reagent stays", "sort": "conversion", "process": "A model of a step in thermal atomic layer etching. Materials and reagents are varied systematically, so this pair needn't be a known or workable etch.", "surface": "bare MgO(100). The reacting atom is one of the top Mg atoms, chosen for its low coordination. It starts with 5 O as neighbours.", "notation": "Each energy is that of its equation's right side less the left, so it's negative where energy is released. What isn't in square brackets is a gas.", "series": [{"series": "On oxides, HfCl₄ converts the oxide: a metal atom leaves with Cl ligands, and the rest of the reagent stays", "what_changes": "the surface", "here": "bare MgO(100)"}, {"series": "On the (100) face of a rock-salt oxide, HfCl₄ converts the oxide: a metal atom leaves with Cl ligands, and the rest of the reagent stays", "what_changes": "the compound", "here": "MgO"}, {"series": "On bare MgO(100), a reagent converts the oxide: one Mg atom leaves with Cl ligands, and the rest of the reagent stays", "what_changes": "the reagent", "here": "HfCl₄"}, {"series": "On bare MgO(100), MCl₄ converts the oxide: one Mg atom leaves with Cl ligands, and the rest of the reagent stays", "what_changes": "the central atom M", "here": "Hf"}], "method": {"slab": "The slab was cut from the bulk crystal, with 3 planes, of which the lowest is held. Its back is bare and relaxed. For this record DFT relaxed all but the 32 held atoms of the slab's 96 (Mg₄₈O₄₈), in a periodic cell of 11.87 by 11.87 Å at 90° (1.41 nm²) that is 25 Å high.", "dft": "Plane-wave PAW DFT in our DFT code, with a cutoff of 570 eV (around which the plane waves fade out), the Γ point alone, Gaussian smearing of 0.02 eV and a dipole correction. Each gas is one molecule in a box, at the same cutoff. Structures were converged on r²SCAN+rVV10's own forces, to 0.03 eV/Å unless a doubt says otherwise, by our optimiser, in which a learned potential only chooses the next point. Each energy is then a single point with a search for lower electronic states, magnetic ones included. The values in HSE06-D3(BJ), rev-vdW-DF2, RPBE and ωB97M-V are such single points on r²SCAN+rVV10's structures, and not those methods' own minima or saddles. RPBE has no dispersion term, so can put a state that dispersion binds, as it does a large adsorbed molecule, far too high.", "search": "Each changed surface was searched with the potential PET-MAD-S 1.6, learned from r²SCAN without spin, with D3(BJ) added, in 432 relaxations from random starts, short hot dynamics, ligands placed anew and hops of anions. Only forms in which every ligand is whole and bonded to some metal atom or the new centre, and no other metal atom has moved by over 1.6 Å, were counted. Those counts include a deeper search, from new starts and with more moves of anions, for the surface with 1 Hf in place of its Mg atom, and 2 Cl adsorbed. Molecules' shapes and spins were searched with the learned potential OrbMol-v2. DFT relaxed the lowest one or few of each, and its own lowest is given. A lower form may exist."}, "known_errors": ["This sort of step hasn't been checked against measurements on surfaces.", "A search with twice the effort and another seed led DFT to a form of one of the changed surfaces over 0.1 eV lower in 11 of 46 repeated cases (by up to 1.33 eV). Those repeats were made without any deeper search. On halides, slabs with 1.5 to 2.1 times the atoms changed 12 cases' energies by 0.076 eV on average (2.1% of their mean size), and by at most 0.22. VASP, on the same structures and where it found the same total moments, changed 26 cases' energies by 0.035 eV on average (1.3% of their mean size), and by at most 0.18. A finer k-mesh changed 24 cases' energies by 0.007 eV on average (0.2% of their mean size), and by at most 0.08.", "With two or more ligands on the atom, one search alone can miss a far lower form. ", "Molecules and crystals passed our check of the changes between like cases, against measured or tabulated enthalpies, which include the vibrations that these energies lack. r²SCAN+rVV10's mean errors, with their shares of the enthalpies' mean size, were 0.17 eV (5%) for 19 sublimations of halides, 0.10 eV (9%) for 13 gaseous dimers and adducts, 0.31 eV (33%) for 9 gas reactions that each exchange two to four F for Cl (half of it from InF₃ alone) and 0.33 eV (35%) for 4 reactions that form gaseous acetylacetonates. In the first two groups its values mostly lie above the enthalpies. On r²SCAN+rVV10's structures the four shares were 4, 8, 50 and 52% in HSE06-D3(BJ); 11, 10, 39 and 46% in rev-vdW-DF2; 43, 42, 41 and 53% in RPBE; 4, 5, 35 and 24% in ωB97M-V.", "Energies are electronic ones, extrapolated to no smearing, with no zero-point, thermal or entropy terms and no spin–orbit coupling. They hold for this slab and coverage, and the slab's size wasn't varied for this case.", "These are differences between minima. No barrier was calculated, nor any decomposition of the ligands, and each gas is the one written molecule, though some would condense or form larger ones.", "A conversion counts from the free reagent and the bare surface, so it includes the binding of all that stays. The merely adsorbed reagent may lie far lower, so a negative value doesn't show that the oxide is etched."], "values": [{"quantity": "energy of the conversion", "definition": "[the starting surface] + HfCl₄ → [the surface with 1 Hf in place of its Mg atom, and 2 Cl adsorbed] + MgCl₂", "eV": {"r²SCAN+rVV10": -1.12, "HSE06-D3(BJ)": -1.35, "rev-vdW-DF2": -0.91, "RPBE": -0.3, "ωB97M-V": -1.36}, "agreement": "The 4 methods with dispersion agree on the sign, and span 0.45 eV, or 40% of r²SCAN+rVV10's value. RPBE, without dispersion, has the same sign as r²SCAN+rVV10."}], "states": {"about": "All of these are r²SCAN+rVV10's, unless a key names another method. An atom's number is its place in the cell, and a bonded neighbour is any atom within about 1.3 times the sum of the covalent radii. A slab's gap and edges are those of the whole thin slab at its k-points, surface states and underside included, so they aren't the material's own. Where a molecule has no bound empty level, its LUMO is a state of its box. The dipole is the whole cell's, and is positive where its positive end is on top. Numbers differ from state to state. Positions are those of the reacting atom, its ligands and their bonded neighbours, or of the atoms around a vacancy, with the vacuum along +z.", "each": [{"state": "the starting surface", "formula": "Mg₄₈O₄₈", "bonded_neighbours_Å": {"Mg74": "O58 2.08, O90 2.10, O89 2.10, O85 2.10, O86 2.10"}, "bonds_that_tie_it_to_the_surface_Å": {"Mg74": [2.08, 2.1, 2.1, 2.1, 2.1]}, "bader_charges_e": {"Mg74": 1.74}, "gap_eV": {"r²SCAN+rVV10": 4.09, "HSE06-D3(BJ)": 4.89}, "band_edges_from_the_vacuum_eV": {"r²SCAN+rVV10": {"highest_filled": -5.45, "lowest_empty": -1.36}, "HSE06-D3(BJ)": {"highest_filled": -6.1, "lowest_empty": -1.22}}, "dipole_e_Å": 0.0, "positions_Å": "O58 5.91 2.96 8.12; Mg74 5.91 2.96 10.20; O85 4.43 1.48 10.24; O86 4.43 4.44 10.24; O89 7.40 1.48 10.24; O90 7.40 4.44 10.24"}, {"state": "HfCl₄", "formula": "HfCl₄", "bonded_neighbours_Å": {"Hf1": "Cl5 2.30, Cl4 2.30, Cl2 2.30, Cl3 2.30"}, "bader_charges_e": {"Hf1": 2.39, "Cl5": -0.6}}, {"state": "the surface with 1 Hf in place of its Mg atom, and 2 Cl adsorbed", "formula": "HfMg₄₇O₄₈Cl₂", "other_starts_relaxed_by_dft_lie_higher_by_eV": [0.16, 0.17, 0.18], "bonded_neighbours_Å": {"Hf96": "O85 2.12, O84 2.12, O88 2.12, O89 2.12, O58 2.49, Cl97 2.60, Cl98 2.60"}, "bonds_that_tie_it_to_the_surface_Å": {"Hf96": [2.12, 2.12, 2.12, 2.12, 2.49]}, "ligands'_bonds_to_metal_atoms_Å": ["Cl: Cl97–Mg73 2.64, Cl97–Hf96 2.60", "Cl: Cl98–Mg74 2.63, Cl98–Hf96 2.60"], "bader_charges_e": {"Hf96": 2.63, "Cl97": -0.78, "Cl98": -0.78, "sum over the ligands": -1.57}, "gap_eV": {"r²SCAN+rVV10": 4.21, "HSE06-D3(BJ)": 5.01}, "band_edges_from_the_vacuum_eV": {"r²SCAN+rVV10": {"highest_filled": -6.72, "lowest_empty": -2.5}, "HSE06-D3(BJ)": {"highest_filled": -7.41, "lowest_empty": -2.4}}, "dipole_e_Å": -0.98, "positions_Å": "O58 5.91 2.96 8.18; Mg73 5.91 -0.06 10.36; Mg74 5.92 5.97 10.36; O84 4.41 1.55 10.16; O85 4.41 4.36 10.16; O88 7.41 1.55 10.16; O89 7.41 4.37 10.16; Hf96 5.91 2.96 10.67; Cl97 5.91 1.26 12.64; Cl98 5.91 4.66 12.64"}, {"state": "MgCl₂", "formula": "MgCl₂", "bonded_neighbours_Å": {"Mg1": "Cl3 2.17, Cl2 2.17"}, "bader_charges_e": {"Mg1": 1.7, "Cl2": -0.85, "Cl3": -0.85}, "homo_lumo_gap_eV": {"r²SCAN+rVV10": 5.94, "HSE06-D3(BJ)": 6.44}, "positions_Å": "Mg1 8.50 8.00 8.00; Cl2 10.53 7.66 8.71; Cl3 6.48 8.34 7.29"}]}, "run_times": ["r²SCAN+rVV10 relaxation in our DFT code, with the learned potential PET-MAD choosing the steps, 5 runs (96 to 98 atoms): 30 to 124 s each on 16 vCPUs (AMD EPYC, Intel Xeon).", "r²SCAN+rVV10 single point in our DFT code, with a search for lower electronic states, 5 runs (96 to 98 atoms): 44 to 110 s each on 16 vCPUs (AMD EPYC, Intel Xeon).", "search for low forms with the learned potential PET-MAD and D3(BJ), 4 runs (97 to 98 atoms): 913 to 2,567 s each on 16 vCPUs (AMD EPYC, Intel Xeon).", "search for low forms with the learned potential PET-MAD and D3(BJ) (96 atoms): 1,757 s on 32 vCPUs (AMD EPYC).", "rev-vdW-DF2 single point in our DFT code, with a search for lower electronic states, 2 runs (96 to 98 atoms): 24 to 51 s each on 16 vCPUs (AMD EPYC).", "RPBE single point in our DFT code, with a search for lower electronic states, 2 runs (96 to 98 atoms): 19 to 99 s each on 16 vCPUs (AMD EPYC).", "HSE06-D3(BJ) single point in our DFT code, with a search for lower electronic states (96 atoms): 13 s on one H100.", "ωB97M-V single point in our DFT code, with a search for lower electronic states (96 atoms): 21 s on one H200.", "search for a molecule's low forms with the learned potential OrbMol-v2, 2 runs (3 to 5 atoms): 8 to 9 s each on 8 vCPUs (AMD EPYC, Intel Xeon).", "r²SCAN+rVV10 relaxation of a molecule in our DFT code, with the learned potential OrbMol-v2 choosing the steps, 2 runs (3 to 5 atoms): 14 to 17 s each on 16 vCPUs (AMD EPYC).", "r²SCAN+rVV10 single point of a molecule in our DFT code, with a search for lower electronic states, 2 runs (3 to 5 atoms): 36 to 41 s each on 8 vCPUs (AMD EPYC).", "rev-vdW-DF2 single point of a molecule in our DFT code, with a search for lower electronic states, 2 runs (3 to 5 atoms): 23 to 24 s each on 8 vCPUs (AMD EPYC).", "RPBE single point of a molecule in our DFT code, with a search for lower electronic states, 2 runs (3 to 5 atoms): 12 s each on 8 vCPUs (AMD EPYC).", "HSE06-D3(BJ) single point of a molecule in our DFT code, with a search for lower electronic states (5 atoms): 12 s on one H100.", "ωB97M-V single point of a molecule in our DFT code, with a search for lower electronic states (5 atoms): 16 s on one H200.", "HSE06-D3(BJ) single point in our DFT code, with a search for lower electronic states (98 atoms): 214 s on 16 vCPUs (AMD EPYC).", "ωB97M-V single point in our DFT code, with a search for lower electronic states (98 atoms): 3,805 s on 16 vCPUs (Intel Xeon).", "HSE06-D3(BJ) single point of a molecule in our DFT code, with a search for lower electronic states (3 atoms): 25 s on 8 vCPUs (AMD EPYC).", "ωB97M-V single point of a molecule in our DFT code, with a search for lower electronic states (3 atoms): 52 s on 8 vCPUs (AMD EPYC)."]}